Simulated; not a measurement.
{"formula": "SrAgBi", "space_group": "Pnma", "property": "orbital make-up of the electronic states", "method": {"name": "r²SCAN+rVV10, with Löwdin's projections of the states", "program": "our DFT code", "known_error": "In our tests on 61 crystals, our DFT code and VASP agreed within 0.05 eV on a centre and 1 point on a share nine times in ten, but another choice of orbitals often changes a share by 10 to 60% of itself, and typically moves a centre by 0.1 eV, or by 0.3 for an early metal's d and 0.7 for a metal's p."}, "notes": ["Our DFT code projects the states on free atoms' orbitals, made orthogonal by Löwdin's method, and our own script averages over energy, so counts and shares are approximate.", "A shell's centre is the mean energy of the middle 80% of its filled states, over all its element's atoms, and its marks are the means around their 10% and 90% points. Its count includes its share of the bonds, so a formally empty shell has one too.", "Energies are from the Fermi level, and states are counted down to −12 eV, or −17 for Bi 6s and Bi 6p. A shell may have gaps between its marks, so its centre is a mean and needn't be a level. Weight in a distant band can pull a mark far out, and the centre too.", "Densities of states are of both spins, and are converged to about 5%, except beside narrow peaks and in dips. Those at the Fermi level are averaged over about 0.1 eV, so beside a steep edge they take in its tail.", "The rest of the states lies in shells that aren't named, such as most elements' outer s, or in no orbital, as between the atoms. Most metals' empty p shells aren't projected on, so their neighbours' counts and shares take in part of that weight.", "The empty d shell of Sr is projected on for the shares, and not for the counts.", "The d shell of Sr is wide enough to take in part of the neighbours' states, so its weight at the Fermi level can be too high.", "These states are calculated without spin–orbit coupling, which would split Bi 6p."], "caution": "The crystal's structure or ground state is in some doubt; see the notes after the results.", "values": {"filled_shells": {"Ag 4d": {"electrons_per_atom": 9.9, "centre_eV": -5.32, "lower_mark_eV": -5.7, "upper_mark_eV": -4.6}, "Bi 6s": {"electrons_per_atom": 1.8, "centre_eV": -11.36, "lower_mark_eV": -11.6, "upper_mark_eV": -8.5}, "Bi 6p": {"electrons_per_atom": 4.6, "centre_eV": -2.62, "lower_mark_eV": -5.3, "upper_mark_eV": -1.1}}, "states_at_the_fermi_level_per_eV_per_atom": 0.009, "mean_states_per_eV_per_atom_in_ranges_from_the_fermi_level": {"−1.5 to 0 eV": 0.28, "−0.3 to 0 eV": 0.015, "0 to 0.3 eV": 0.039, "0 to 1.5 eV": 0.42}, "shares_at_the_fermi_level_percent": {"Bi 6p": 40, "Sr 4d": 28, "Ag 4d": 6, "Bi 6s": 3, "the rest": 22}, "states_at_the_fermi_level_per_eV_per_atom_of_its_element": {"Sr 4d": 0.008, "Ag 4d": 0.002, "Bi 6s": 0.001, "Bi 6p": 0.011}}, "structure": {"cell": {"a": 8.206, "b": 4.921, "c": 8.519}, "sites": [["Sr", "4c", 0.0019, 0.25, 0.2141], ["Ag", "4c", 0.1866, 0.25, 0.5812], ["Bi", "4c", 0.279, 0.25, 0.9084]], "relaxed_in": "r²SCAN+rVV10", "starting_structure": "a calculated one from the Alexandria database"}, "ground_state": {"method": "r²SCAN+rVV10", "program": "our DFT code", "energy_above_hull_meV_per_atom": 6, "magnetic_order": "none"}, "notes_on_the_results": {"notes": ["Within 1.5 eV of the Fermi level the density of states, per eV and atom and averaged over about 0.1 eV, is highest (0.76) at +1.20 eV. Within 1.5 eV of the Fermi level it is lowest (0.004) at −0.05 eV.", "The remaining notes are on the crystal's structure and ground state.", "Started from a learned potential's guess instead, DFT relaxes the crystal into another form, with space group P6_3/mmc and 29.54 Å³ per atom, which is 6 meV per atom lower.", "The crystal lies 6 meV per atom above another structure of this formula, a measured one (COD 1509243) in space group P6_3/mmc.", "The ground state's bands, in r²SCAN+rVV10, touch or overlap only slightly, and that functional can close a real gap.", "Spin–orbit coupling takes the ground state's density of states at the Fermi level from 0.01 to 0.05 per eV per atom."]}, "run_times": {"this_property": ["Our DFT code, r²SCAN+rVV10 single point with density of states, 2 runs (12 atoms, 96 k-points, 896-point k-mesh for the density of states): 61 to 71 s each on 16 vCPUs (Intel Xeon).", "Of these, the runs added for the analysis of the shells (methods run: r²SCAN+rVV10) used 16 vCPU-minutes.", "Of these, the runs added for the analysis of the Fermi level (methods run: r²SCAN+rVV10) used 19 vCPU-minutes.", "A calculation may also rest on runs that weren't added for it."]}}